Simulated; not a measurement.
{"formula": "Nb3MoSe8", "space_group": "Pm", "property": "band gap", "method": {"name": "HSE06, without phonons or spin–orbit coupling", "program": "dft", "known_error": "In our one test on a magnet of a 4d or 5d metal HSE06's gap was about 2 eV wider than the measured one, and in 44 magnetic insulators of 3d metals it missed by 0.7 eV on average."}, "notes": ["Whether the gap is direct is judged in the zone of the magnetic cell, which is twice as large as the crystal's primitive cell and folds its bands.", "An atomic sphere holds only a third to three quarters of a 4d or 5d ion's spin.", "The remaining notes are on the crystal's structure and ground state.", "r²SCAN+rVV10 can give a metal moments that are too large, or that the real one lacks, and can choose the wrong order."], "caution": "Some of these results are doubtful; see the notes after them.", "values": {"band_gap_eV": 0.38, "gap_type": "indirect", "least_direct_gap_eV": 0.57, "sizes_of_the_largest_moments_within_atomic_spheres_μB": {"Nb": 0.57, "Mo": 0.39}}, "structure": {"cell": {"a": 5.939, "b": 3.428, "c": 13.037, "beta": 98.75}, "sites": [["Nb", "1a", 0, 0, 0], ["Nb", "1a", 0.4928, 0, 0.4997], ["Nb", "1b", 0.5029, 0.5, -0.0001], ["Mo", "1b", 0.0108, 0.5, 0.4995], ["Se", "1a", 0.2908, 0, 0.87], ["Se", "1a", 0.3776, 0, 0.1296], ["Se", "1a", 0.7967, 0, 0.3744], ["Se", "1a", 0.8803, 0, 0.6245], ["Se", "1b", 0.2878, 0.5, 0.3688], ["Se", "1b", 0.3746, 0.5, 0.63], ["Se", "1b", 0.7903, 0.5, 0.8685], ["Se", "1b", 0.8775, 0.5, 0.1309]], "relaxed_in": "r²SCAN+rVV10", "starting_structure": "a calculated one from the Materials Project"}, "ground_state": {"method": "r²SCAN+rVV10", "program": "dft", "energy_above_hull_meV_per_atom": 12, "band_gap_eV": 0.0, "magnetic_order": "antiferromagnetic"}, "notes_on_the_results": {"notes": ["HSE06 can hold up moments and open a false gap in a compound of a 4d or 5d metal that is really a metal, as many ruthenates and molybdates are.", "The remaining notes are on the crystal's structure and ground state.", "The ground state's bands, in r²SCAN+rVV10, touch or overlap only slightly, and that functional can close a real gap."]}, "run_times": {"this_property": ["HSE06 single point with band energies, 3 runs (24 atoms, 30 k-points, spin-polarised): from 2.0 min (bands at 5 k-points) to 2.7 min (bands at 12 k-points) on 32 vCPUs (AMD EPYC), summing to 7.2 min.", "PBEsol+U single point, 2 runs (24 atoms, 6 k-points, spin-polarised): 12 to 17 s each on 4 vCPUs (AMD EPYC).", "PBEsol+U search for the lowest filling of the orbitals (24 atoms, 6 k-points, spin-polarised, light settings): 78 s on 4 vCPUs (AMD EPYC).", "Together these used 4.0 vCPU-hours."]}}